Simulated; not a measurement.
{"formula": "WB", "space_group": "Cmcm", "property": "dilute substitutional solute", "of": {"solute": "C", "on_the_site_of": "B"}, "method": {"name": "r²SCAN supercell, relaxed in a fixed cell and corrected for its strain", "program": "dft", "known_error": "In pure non-magnetic metals, plain r²SCAN missed 22 measured heats of solution by 0.13 eV on average and up to 0.5, 32 changes of volume by 0.6 Å³ and up to 3.8, with transition metals' the worst, and 18 bindings with a vacancy by 0.07 eV and up to 0.2, and all three heats at saturation were 0.3 to 0.7 eV too high; no compound was checked."}, "notes": ["One atom of C took the place of one of B in a supercell of 72 atoms that repeats every 9.5 Å, and the atoms were relaxed in the fixed cell.", "The values leave out spin–orbit coupling.", "The remaining notes are on the crystal's structure and ground state.", "A real form can lie above another if it is made at high pressure or temperature. DFT can also misrank two forms, as r²SCAN puts rutile above anatase, and hcp Co above bcc."], "values": {"replaces": "B", "heat_of_solution_from_its_element_eV": 2.38, "chemical_potential_of_the_replaced_atom_for_that_heat_from_its_element_eV": -0.66, "heat_of_solution_at_saturation_eV": 2.67, "change_of_volume_Å3_per_solute_atom": -0.9}, "structure": {"cell": {"a": 3.161, "b": 8.456, "c": 3.096}, "sites": [["W", "4c", 0, 0.1446, 0.25], ["B", "4c", 0, 0.4387, 0.25]], "relaxed_in": "r²SCAN", "starting_structure": "a calculated one from the Materials Project"}, "ground_state": {"method": "r²SCAN", "program": "dft", "energy_above_hull_meV_per_atom": 15, "magnetic_order": "none"}, "notes_on_the_results": {"notes": ["Its heat of solution on B is 2.38 eV, counted from graphite (space group P6_3/mmc). That is for the growth of the host that favours the solute most, with a chemical potential, counted from the element at 0 K, of −0.66 eV for B, in equilibrium with solid W₂B from the Materials Project. At saturation the heat on B is 2.67 eV, with chemical potentials, counted from the elements at 0 K, of −0.29 eV for C and −0.66 eV for B, in equilibrium with solid WC from the Materials Project. The higher the heat at saturation, the less dissolves there. The other elements' sites weren't calculated, and may be cheaper.", "Relaxing moves the nearest atoms: 2 B by 0.02 Å outwards. The C ends 0.07 Å off the site, and as nearest neighbours has 2 B at 1.84 Å. By the cell's stress and the host's bulk modulus, each atom of C would shrink the crystal by 0.9 Å³, or 9% of a mean atom's volume. This state has no moments, and no run started with one on the solute.", "No site between the atoms was calculated. The cell was relaxed again after the C had been pushed 0.3 Å off its place, so that no symmetry could hold it. That gained no more than 0.02 eV. A lower form may still have been missed. Zero-point motion and the entropy of vibrations are left out.", "The remaining notes are on the crystal's structure and ground state.", "The crystal lies 15 meV per atom above another structure of this formula, a measured one (COD 9008954) in space group I4_1/amd."]}, "run_times": {"this_property": ["Choice of a supercell: 4 s on 16 vCPUs (AMD EPYC).", "r²SCAN single point, 3 runs (4 atoms, 3,780 k-points): 32 to 61 s each on 4 vCPUs (Intel Xeon), summing to 2.2 min.", "r²SCAN single point, 2 runs (72 atoms): 74 s (3×3×3 k-mesh, spin-polarised) and 3.6 min (210 k-points) on 16 vCPUs (AMD EPYC).", "r²SCAN relaxation in a fixed cell, 3 runs (72 atoms, 3×3×3 k-mesh): from 49 s (4 steps) to 67 s (5 steps) on 16 vCPUs (AMD EPYC), summing to 3.0 min.", "Together these used 2.3 vCPU-hours.", "Its runs, timed or not, include those on the perfect crystal, but not any shared ones behind its elements' energies and its competing phases."]}}